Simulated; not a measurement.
{"property": "capture of carriers at a defect's level", "host": "silicon", "formula": "Si", "space_group": "Fd-3m", "defect": "Sb on a site of Si next to an interstitial C", "symbol": "Sb_Si–C_i", "level": "(0/-1)", "series": ["Capture at the levels of Sb_Si–C_i in silicon", "Capture at the (0/-1) level of Sb_Si in silicon, alone and with a neighbouring defect", "Capture at the (0/-1) level of C_i in silicon, alone and with a neighbouring defect"], "method": "Every value is calculated by DFT, and not measured, in our plane-wave PAW DFT code. Each is under its method's name: the screened hybrid HSE06; DD-r²SCAN, which is r²SCAN with a share of 1/ε∞ = 0.089 of unscreened exact exchange; the middle-range hybrid HISS; or plain r²SCAN, whose gap is too narrow. The cell has 216 sites, on r²SCAN's lattice, with a shifted 2×2×2 k-mesh and smooth cutoffs centred on 390 eV (HSE06, DD-r²SCAN, HISS and r²SCAN). Each charge's start came from a search of many sites, shapes and spins in r²SCAN and HSE06, on an earlier build. HSE06 relaxed those starts. To find two states that a downhill path joins, one charge's structure is then given the other charge and relaxed. Each method relaxed both states at those spins, and followed each along the line through the minima, with closed shells kept unpolarised. Lower electronic states were searched for at both minima's structures, and not at the other points. The points take a looser SCF tolerance than the default, which moved a test's energy by under 0.2 meV. Where the carrier leaves its orbital on the defect, the difference of the two curves is extended as a straight line. Levels have Kumagai and Oba's correction (Phys. Rev. B 89, 195205), and count from that method's own band edges. Cross-sections follow Alkauskas, Yan and Van de Walle (Phys. Rev. B 90, 075202), on each method's anharmonic curves. All take HSE06's electron–phonon coupling with the bands within 26 meV of the edge, uncorrected for the cell's charge, and a point charge's Sommerfeld factor at HSE06's harmonic mean mass. That analysis is by our own code. There is no spin–orbit coupling, dispersion term, vibrational entropy or narrowing of the gap by vibrations.", "lab_check": {"result": "This kind missed most of the marks that were set before it was compared with measurements. Only its levels passed. The figures are HSE06's, mostly for Si, Ge and GaN, and no gate oxide or silicon nitride was checked.", "levels": "Passed in HSE06 and DD-r²SCAN, and missed in the other two. 55 of 57 were found, and missed by 0.13 eV on average (10% of the gap), and by up to 0.67. DD-r²SCAN's missed by 0.13, HISS's by 0.18 and r²SCAN's by 0.28. Differences within a host missed by 0.14 eV, which is 90% of their mean size, though those over 0.2 eV had the right sign in 93% of pairs. The only three in oxides (Ga₂O₃ and ZnO) were all about 0.4 eV too shallow (34 to 71% of their depth). HSE06's gaps of GaN and AlN are 8% too narrow, and the other hybrids' 5 to 16% too wide. Oxides' gaps may be further off.", "relaxation_energies": "Missed. 20 were too large by 0.17 eV on average (53% of the measured mean), as an offset and not a factor, and the other hybrids' were larger still. In GaN about 0.07 eV of that comes from how the measured ones are defined. Changes within a host were good to 28%, and those over 0.1 eV had the right sign in 96% of pairs. Ten phonon energies were 37% too low, largely as they leave out the ions beyond the cell.", "light": "Missed. All 16 energies were too low, by 0.45 eV on average (17%; DD-r²SCAN's missed by 12% and HISS's by 11%) and by up to 1.3 in ZnO, though changes over 0.2 eV within a host all had the right sign. Ten widths in GaN were within 11% on average, but their order was unreliable.", "cross_sections": "Missed badly. 30 of 44 got a value. The 16 that release under three times their relaxation energy were off by a median factor of 10, and by up to 10⁵. The other 14 were off by a median factor of about 6,000, and by up to 10¹⁰ or more, nearly all too low, as were all 7 at attractive centres.", "barriers": "Missed. The cross-sections' own had a value for only 11, which missed by 0.02 eV on average, or as much as their size. Of the 16 classical barriers on the curves, 8 were under 0.1 eV, and the rest were 0.12 to 2.3 eV. So a high barrier or a small cross-section here doesn't show that the real capture is slow."}, "known_error": "A random sample, of 69 levels of 25 defects, was repeated in HSE06 in a cell about twice as large, at one k-point. In gaps over 2 eV the levels moved by 0.3% of the gap on average, the relaxation energies by 1.5% of their mean and the barriers by 5% of theirs. In narrower gaps those were 1.3%, 7% and 27%, the last mostly in a few cases. Cross-sections typically moved under twofold, but at worst by over 10⁵ (in Ge). By the later, fuller set of those repeats, about one in nine distances between the minima, and one in seven Huang–Rhys factors, moved by 10% or more. Searching 26 crossings in all coordinates changed their barriers by about 20% of their mean, and lowered 5 by over 0.1 eV. In a small cell, VASP's HSE06 repeated 172 sums of the two relaxation energies to 0.3% of their mean in the wider gaps, and to 0.5% in the narrower. In one more it ended in another electronic state, and was 55% higher. A barrier that rests on an extended curve is rough. Searching 61 defects again, with three times the random moves, found a lower state at 7 of their 183 stable charges (4%).", "definitions": "Q is the mass-weighted distance along the straight line from the higher charge's minimum (x = 0) to the lower's (x = 1). A charge's relaxation energy is its energy at the other's structure above its own minimum. Its phonon energy is from the cell's curvature along Q about that minimum, and its Huang–Rhys factor counts the phonons in its relaxation. A barrier on the curves is the least classical energy at which the two states meet, with the carrier at its band's edge. Tunnelling or a crossing off the line can make a real activation energy far lower, and a repulsive centre's field adds to it. Marcus's is (released − λ)²/4λ, for the mean relaxation energy λ, where the two are within twofold. A capture is inverted if it releases more than the final charge's relaxation energy. Light's energies are vertical ones, between the level and that band's edge. They're given where they lie in the gap and both charges keep the carrier on the defect, and don't show that it glows. A width is at half height, for a Gaussian. It takes one vibration along the line for all those in the cell, and so is narrower than they would give wherever soft and stiff ones both take part. A cross-section is for direct capture by many phonons alone, into one final structure, and is the coefficient over √(3kT/m), with the density-of-states mass. It leaves out capture through excited or hydrogen-like states, other vibrations, Auger capture and light, so a real one can be far larger. The carrier is taken to be in its band, though many oxides trap holes by themselves. A host's atom between the sites, with an empty site beside it, has sometimes just swung aside by about 1 Å, with its bonds whole. A small v is a vacancy.", "notes_with_values_in_HSE06_unless_they_name_another_method": ["Some of these results are doubtful; see the notes after them."], "band_gap_eV": {"HSE06": 1.14, "DD-r²SCAN": 1.15, "HISS": 1.42, "r²SCAN": 0.77}, "level_above_valence_band_eV": {"HSE06": 1.06, "DD-r²SCAN": 1.06, "HISS": 1.37, "r²SCAN": 0.79}, "distance_between_the_minima_u½Å": {"HSE06": 3.32, "DD-r²SCAN": 3.24, "HISS": 3.82, "r²SCAN": 2.83}, "longest_move_of_an_atom_Å": {"HSE06": 0.26, "DD-r²SCAN": 0.25, "HISS": 0.31, "r²SCAN": 0.22}, "states": [{"charge": 0, "net_spin_μB": 1, "structure_in_HSE06": "One C lies between the sites, with 3 Si at 1.77 to 1.80 Å. One Sb lies 0.33 Å from a 4-fold site of Si, with 5 Si at 2.57 to 3.29 Å. Those two atoms are 3.76 Å apart. Of the host's other atoms, these have drawn apart: Si–Si from 2.36 to 3.07 Å.", "relaxation_energy_eV": {"HSE06": 0.19, "DD-r²SCAN": 0.19, "HISS": 0.26, "r²SCAN": 0.15}, "phonon_energy_meV": {"HSE06": 12, "DD-r²SCAN": 13, "HISS": 13, "r²SCAN": 13}, "Huang_Rhys_factor": {"HSE06": 16.0, "DD-r²SCAN": 15.0, "HISS": 20.0, "r²SCAN": 12.0}}, {"charge": -1, "net_spin_μB": 0, "structure_in_HSE06": "One C lies between the sites, with 3 Si at 1.77 to 1.79 Å. One Sb lies 0.57 Å from a 4-fold site of Si, with 5 Si at 2.56 to 2.83 Å. Those two atoms are 3.50 Å apart. Of the host's other atoms, these have drawn apart: Si–Si from 2.36 to 3.16 Å.", "relaxation_energy_eV": {"HSE06": 0.18, "DD-r²SCAN": 0.16, "HISS": 0.2, "r²SCAN": 0.12}, "phonon_energy_meV": {"HSE06": 15, "DD-r²SCAN": 15, "HISS": 15, "r²SCAN": 14}, "Huang_Rhys_factor": {"HSE06": 12.0, "DD-r²SCAN": 11.0, "HISS": 14.0, "r²SCAN": 8.6}}], "electron_capture": {"reaction": "Sb_Si–C_i(0) + e⁻ → Sb_Si–C_i(-1)", "centre": "neutral", "energy_released_eV": {"HSE06": 0.08, "DD-r²SCAN": 0.09, "HISS": 0.05, "r²SCAN": -0.02}, "barrier_on_the_curves_eV": {"HSE06": 0.02, "DD-r²SCAN": 0.01, "HISS": 0.04, "r²SCAN": 0.05}, "Marcus's_barrier_eV": {"HSE06": 0.01, "DD-r²SCAN": 0.01, "HISS": 0.04, "r²SCAN": 0.04}, "absorbed_light_that_frees_the_carrier_eV": {"HSE06": 0.28, "DD-r²SCAN": 0.28, "HISS": 0.31, "r²SCAN": 0.13}, "direct_multiphonon_cross_section_at_300_K_cm²": {"HSE06": 1.9e-14, "DD-r²SCAN": 2.4e-14, "HISS": 6e-15, "r²SCAN": 1.6e-15}, "its_range_among_the_hybrids_in_decades": 0.6, "in_HSE06": {"coupling_eV_per_u½Å": 0.027, "coupling_taken_at": "Sb_Si–C_i(-1)", "Sommerfeld_factor_at_300_K": 1.0, "coefficient_at_300_K_cm³_per_s": 4e-07, "cross_section_cm²": {"150 K": 2.1e-14, "450 K": 1.6e-14}, "its_activation_energy_near_300_K_eV": -0.01}}, "hole_capture": {"reaction": "Sb_Si–C_i(-1) + h⁺ → Sb_Si–C_i(0)", "centre": "attractive", "energy_released_eV": {"HSE06": 1.06, "DD-r²SCAN": 1.06, "HISS": 1.37, "r²SCAN": 0.79}, "barrier_on_the_curves_eV": {"HSE06": "not found, as too few points count", "DD-r²SCAN": "not found, as too few points count", "HISS": "over 2.5", "r²SCAN": "not found, as too few points count"}, "Marcus's_barrier_eV": {"HSE06": 1.03, "DD-r²SCAN": 1.11, "HISS": 1.41, "r²SCAN": 0.79}, "emitted_light_eV": {"HSE06": 0.86, "DD-r²SCAN": 0.87, "HISS": 1.12, "r²SCAN": 0.64}, "its_width_at_0_K_eV": {"HSE06": 0.11, "DD-r²SCAN": 0.11, "HISS": 0.12, "r²SCAN": 0.1}, "doubts_on_the_cross_section": "An attractive centre often captures much faster through its hydrogen-like states.", "direct_multiphonon_cross_section_at_300_K_cm²": {"HISS": "under 1e-24"}, "in_HSE06": {"coupling_eV_per_u½Å": 0.009, "coupling_taken_at": "Sb_Si–C_i(0)", "Sommerfeld_factor_at_300_K": 6.9}}, "agreement_between_methods": {"the_level_lies": {"in the gap's upper half": "HSE06, DD-r²SCAN and HISS", "outside the gap": "r²SCAN"}, "the_electron's_capture_is": {"not inverted": "HSE06, DD-r²SCAN, HISS and r²SCAN"}, "the_hole's_capture_is": {"inverted": "HSE06, DD-r²SCAN, HISS and r²SCAN"}, "range_of_λ_among_the_hybrids_as_percent_of_its_mean": 28}, "atoms_in_HSE06": {"orbital_that_takes_the_carrier": "By Löwdin's projections at x = 0.5 and one k-point, which can make like atoms differ, it has 31% on Si1 (mostly p) and 15% on Si6 (mostly p), and 12% on the half of the atoms that is furthest from the defect.", "bonds_and_near_distances_that_change_most_Å_from_0_to_-1": ["Si1–Sb1 3.289 → 2.831", "Si6–Sb1 2.654 → 2.812", "Si2–Sb1 2.671 → 2.624", "Si1–C1 1.765 → 1.793", "Si5–Sb1 2.571 → 2.558", "Si4–Sb1 2.571 → 2.558"], "columns": "atom | place at x = 0, in Å from the defect's middle | move to x = 1, in Å | moments at x = 0 and 1, in μB", "nearest_atoms": ["Sb1 | 1.28 -1.28 0.52 | -0.17 0.17 0.11 | 0.07 0.00", "C1 | -1.28 1.28 -0.52 | 0.04 -0.04 0.03 | 0.03 0.00", "Si1 | -1.00 1.00 1.20 | 0.15 -0.15 0.02 | 0.32 0.00", "Si2 | -0.14 0.14 -1.25 | 0.01 -0.01 -0.08 | 0.03 0.00", "Si3 | -2.50 2.50 -1.02 | 0.04 -0.04 0.04 | 0.02 0.00", "Si4 | 2.93 -0.01 2.03 | 0.00 0.02 0.01 | 0.01 0.00", "Si5 | 0.01 -2.93 2.03 | -0.02 0.00 0.01 | 0.01 0.00", "Si6 | 2.88 -2.88 -0.86 | -0.05 0.05 0.07 | 0.08 0.00"]}, "curves_in_HSE06": {"columns": "x | Q in u½Å | the cell's energy in eV above its own minimum, of Sb_Si–C_i(0) | of Sb_Si–C_i(-1). Brackets mark a point that the curve leaves out, as one charge's electrons are changing their state there or before it, and a dash one that wasn't obtained.", "points": ["-2.97 | -9.87 | 2.635 | –", "-2.29 | -7.61 | 1.433 | (1.748)", "-1.60 | -5.31 | 0.638 | (0.971)", "-0.85 | -2.81 | 0.161 | 0.475", "0.00 | 0.00 | 0.000 | 0.175", "0.25 | 0.83 | 0.013 | 0.112", "0.50 | 1.66 | 0.049 | 0.057", "0.75 | 2.49 | 0.109 | 0.017", "1.00 | 3.32 | 0.195 | 0.000", "1.75 | 5.83 | 0.753 | 0.301", "2.01 | 6.67 | 1.151 | 0.643", "2.35 | 7.79 | (1.784) | 1.473", "2.63 | 8.74 | – | 2.687"]}, "host_crystal": {"primitive_cell_Å": ["0.0000 2.7221 -2.7221", "-2.7221 -2.7221 0.0000", "0.0000 2.7221 2.7221"], "supercell_matrix": [[-3, -6, -3], [-3, 0, 3], [-3, 0, -3]], "nearest_image_Å": 16.3, "means_over_directions_in_HSE06": {"optical_permittivity": 11.22, "static_permittivity": 11.2}, "masses_of_one_band_and_valley_in_HSE06": {"electron": {"density_of_states": 0.32, "harmonic_mean": 0.26}, "hole": {"density_of_states": 0.57, "harmonic_mean": 0.22}}}, "notes_on_the_results": {"notes_with_values_in_HSE06_unless_they_name_another_method": ["In HISS the carrier moves to other atoms on the way to the valence band, and the curves follow it. Its first orbital might give a lower barrier.", "In r²SCAN the level lies outside the gap, so one of the two charges would give up its carrier to a band."]}, "run_times": ["HSE06 relaxation and search for lower electronic states in our DFT code, 2 runs (217 atoms): 45 to 48 s each on one H100.", "HSE06 relaxation and search for lower electronic states in our DFT code (217 atoms): 490 s on 32 vCPUs (AMD EPYC).", "HSE06 in our DFT code: both charges' relaxations, the points of both curves, and the searches for lower electronic states (217 atoms): 392 s on one H100.", "HSE06 relaxation of the perfect supercell, and band edges in the primitive cell, in our DFT code (216 atoms): 16 s on one H200.", "HSE06 electron–phonon couplings with the band edges in our DFT code (217 atoms): 349 s on one H100.", "DD-r²SCAN in our DFT code: both charges' relaxations, the points of both curves, and the searches for lower electronic states (217 atoms): 545 s on one H100.", "DD-r²SCAN relaxation of the perfect supercell, and band edges in the primitive cell, in our DFT code (216 atoms): 20 s on one H200.", "HISS in our DFT code: both charges' relaxations, the points of both curves, and the searches for lower electronic states (217 atoms): 461 s on one H100.", "HISS relaxation of the perfect supercell, and band edges in the primitive cell, in our DFT code (216 atoms): 29 s on one H200.", "r²SCAN in our DFT code: both charges' relaxations, the points of both curves, and the searches for lower electronic states (217 atoms): 3,689 s on 32 vCPUs (AMD EPYC 9755).", "r²SCAN relaxation of the perfect supercell, and band edges in the primitive cell, in our DFT code (216 atoms): 44 s on 32 vCPUs (AMD EPYC)."]}